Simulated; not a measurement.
{"formula": "Al2Te5", "space_group": "C2/m", "property": "shifts of the vibrations at Γ with pressure", "method": {"name": "harmonic modes at Γ, from force constants by displacements in r²SCAN+rVV10, in cells with 2% less and more volume, with the shape and atoms relaxed", "program": "The DFT code, with our own scripts for the modes and their slopes", "known_error": "In our tests on 14 insulators without moments, half of 62 measured slopes, all under 10 cm⁻¹ per GPa, were met within 0.4, and nine in ten within 1.1."}, "notes": ["A Grüneisen parameter is −d ln ν/d ln V, and a slope is that times the frequency over the bulk modulus, both at zero pressure and 0 K.", "Under 50 cm⁻¹ neither a Grüneisen parameter nor a slope counts as a value, since a small error in the forces can change them much.", "In our tests, two codes' Grüneisen parameters differed by up to 0.15 for lines above 170 cm⁻¹, and mostly by up to 0.4 for those from 90 to 150, and none under 90 was compared. For a line near 90 cm⁻¹ that pressure softens fast, they were −5.9 and −4.4.", "Polar modes are taken at their transverse frequencies.", "The cell's angles change too, so the axes' changes needn't add up to the volume's.", "The values leave out spin–orbit coupling.", "The remaining notes are on the crystal's structure and ground state.", "Without spin–orbit coupling, a narrow gap in r²SCAN+rVV10 of a compound of Sb, Te, Hg or Tl can be too wide as well as too narrow."], "structure": {"cell": {"a": 13.705, "b": 4.168, "c": 9.945, "beta": 126.79}, "sites": [["Al", "4i", 0.3726, 0, 0.5972], ["Te", "2a", 0, 0, 0], ["Te", "4i", 0.182, 0, 0.607], ["Te", "4i", 0.4116, 0, 0.1242]], "relaxed_in": "r²SCAN+rVV10", "starting_structure": "a calculated one from the Materials Project"}, "values": {"highest_mode_slope_cm-1_per_GPa": 2.1, "highest_mode_gruneisen_parameter": 0.1, "least_gruneisen_parameter_of_modes_from_50_cm-1": -0.2, "modes": [{"frequency_cm-1": 47, "symmetry": "Au", "allowed_in": "infrared", "gruneisen_parameter": null, "slope_cm-1_per_GPa": null, "kinetic_energy_and_motion": "Te 92%"}, {"frequency_cm-1": 47, "symmetry": "Bu", "allowed_in": "infrared", "gruneisen_parameter": null, "slope_cm-1_per_GPa": null, "kinetic_energy_and_motion": "Te 92%"}, {"frequency_cm-1": 53, "symmetry": "Ag", "allowed_in": "Raman", "gruneisen_parameter": 0.3, "slope_cm-1_per_GPa": 1.0, "kinetic_energy_and_motion": "Te 90%"}, {"frequency_cm-1": 70, "symmetry": "Au", "allowed_in": "infrared", "gruneisen_parameter": 1.6, "slope_cm-1_per_GPa": 6.0, "kinetic_energy_and_motion": "Te 99%"}, {"frequency_cm-1": 74, "symmetry": "Bg", "allowed_in": "Raman", "gruneisen_parameter": -0.2, "slope_cm-1_per_GPa": -0.7, "kinetic_energy_and_motion": "Te 85%"}, {"frequency_cm-1": 89, "symmetry": "Ag", "allowed_in": "Raman", "gruneisen_parameter": 0.6, "slope_cm-1_per_GPa": 3.0, "kinetic_energy_and_motion": "Te 91%"}, {"frequency_cm-1": 90, "symmetry": "Bu", "allowed_in": "infrared", "gruneisen_parameter": 0.6, "slope_cm-1_per_GPa": 3.0, "kinetic_energy_and_motion": "Te 98%"}, {"frequency_cm-1": 103, "symmetry": "Bg", "allowed_in": "Raman", "gruneisen_parameter": 0.5, "slope_cm-1_per_GPa": 2.9, "kinetic_energy_and_motion": "Te 100%"}, {"frequency_cm-1": 115, "symmetry": "Ag", "allowed_in": "Raman", "gruneisen_parameter": 0.3, "slope_cm-1_per_GPa": 2.2, "kinetic_energy_and_motion": "Te 100%"}, {"frequency_cm-1": 123, "symmetry": "Bu", "allowed_in": "infrared", "gruneisen_parameter": 0.2, "slope_cm-1_per_GPa": 1.4, "kinetic_energy_and_motion": "Te 97%"}, {"frequency_cm-1": 142, "symmetry": "Ag", "allowed_in": "Raman", "gruneisen_parameter": 0.4, "slope_cm-1_per_GPa": 2.9, "kinetic_energy_and_motion": "Te 100%"}, {"frequency_cm-1": 145, "symmetry": "Bu", "allowed_in": "infrared", "gruneisen_parameter": 0.4, "slope_cm-1_per_GPa": 3.1, "kinetic_energy_and_motion": "Te 99%"}, {"frequency_cm-1": 241, "symmetry": "Au", "allowed_in": "infrared", "gruneisen_parameter": 0.34, "slope_cm-1_per_GPa": 4.6, "kinetic_energy_and_motion": "Al 83%, Te 17%; stretches Al–Te"}, {"frequency_cm-1": 243, "symmetry": "Bg", "allowed_in": "Raman", "gruneisen_parameter": 0.38, "slope_cm-1_per_GPa": 5.2, "kinetic_energy_and_motion": "Al 85%; stretches Al–Te"}, {"frequency_cm-1": 248, "symmetry": "Ag", "allowed_in": "Raman", "gruneisen_parameter": 0.42, "slope_cm-1_per_GPa": 5.8, "kinetic_energy_and_motion": "Al 90%; stretches Al–Te"}, {"frequency_cm-1": 314, "symmetry": "Bu", "allowed_in": "infrared", "gruneisen_parameter": 0.14, "slope_cm-1_per_GPa": 2.5, "kinetic_energy_and_motion": "Al 84%, Te 16%; stretches Al–Te"}, {"frequency_cm-1": 340, "symmetry": "Bu", "allowed_in": "infrared", "gruneisen_parameter": 0.22, "slope_cm-1_per_GPa": 4.3, "kinetic_energy_and_motion": "Al 87%; stretches Al–Te"}, {"frequency_cm-1": 380, "symmetry": "Ag", "allowed_in": "Raman", "gruneisen_parameter": 0.1, "slope_cm-1_per_GPa": 2.1, "kinetic_energy_and_motion": "Al 91%; stretches Al–Te"}], "bulk_modulus_GPa": 18, "percent_change_of_axes_for_1_percent_of_volume": {"a": 0.54, "b": 0.1, "c": 0.51}}, "ground_state": {"method": "r²SCAN+rVV10", "program": "dft", "energy_above_hull_meV_per_atom": 0, "magnetic_order": "none"}, "notes_on_the_results": {"notes": ["A separate calculation of its harmonic spectrum, by frozen waves, found no imaginary mode at its own wavevectors."]}, "run_times": {"this_property": ["r²SCAN+rVV10 relaxation in a fixed cell, 9 runs (7 atoms, 180 k-points): from 6 s (1 step) to 20 s (5 steps) on 16 vCPUs (AMD EPYC), summing to 1.8 min.", "r²SCAN+rVV10 finite-difference Γ-point phonons with their ground state, 3 runs (7 atoms, 81 k-points): 34 to 41 s each on 16 vCPUs (AMD EPYC), summing to 1.9 min.", "Together these used 59 vCPU-minutes."]}}